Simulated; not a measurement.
{"formula": "Cs2PdPt2S4", "space_group": "Fmmm", "property": "band gap", "method": {"name": "HSE06, without phonons or spin–orbit coupling, but for the values that name the coupling", "program": "dft", "known_error": "In our tests on nine compounds of Pd, Pt or Ir without moments, none an oxide, fluoride or chloride, HSE06 missed the measured gap by 0.3 eV on average, either way."}, "notes": ["The change that spin–orbit coupling makes to the gap is from HSE06 made self-consistent with it.", "Coordinates of k are in the reciprocal axes of the conventional cell."], "structure": {"cell": {"a": 6.45, "b": 10.682, "c": 13.657}, "sites": [["Cs", "8i", 0, 0, 0.3414], ["Pd", "4a", 0, 0, 0], ["Pt", "8e", 0.25, 0.25, 0], ["S", "16m", 0, 0.1716, 0.1095]], "relaxed_in": "r²SCAN+rVV10", "starting_structure": "a calculated one from the Open Quantum Materials Database"}, "values": {"band_gap_eV": 2.0, "gap_type": "direct", "valence_top_at": "zone-boundary point k = (0, 1, 1)", "conduction_bottom_at": "zone-boundary point k = (0, 1, 1)", "least_direct_gap_eV": 2.0, "band_gap_with_spin_orbit_eV": 1.94, "least_direct_gap_with_spin_orbit_eV": 1.94}, "ground_state": {"method": "r²SCAN+rVV10", "program": "dft", "energy_above_hull_meV_per_atom": 0, "band_gap_eV": 1.15, "band_gap_with_spin_orbit_eV": 1.1, "magnetic_order": "none"}, "run_times": {"this_property": ["HSE06 single point with band energies, 2 runs (9 atoms): 7 s (3×3×3 k-mesh, bands at 1 k-point) and 31 s (63 k-points, bands at 4 k-points) on 16 vCPUs (Intel Xeon).", "HSE06+SOC single point with band energies (9 atoms, 3×3×3 k-mesh, bands at 1 k-point): 51 s on 16 vCPUs (Intel Xeon).", "Together these used 24 vCPU-minutes."]}}